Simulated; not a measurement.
{"property": "formation energy and charge levels of a defect in a 2D semiconductor or insulator", "host": "monolayer WS₂ (2H) under 2% biaxial compression", "formula": "WS2", "defect": "an adatom of S", "symbol": "S_ad", "series": ["Adatoms on monolayer WS₂ under 2% biaxial compression, with what is put in changing", "S_ad in monolayer WS₂, with the biaxial strain changing"], "method": "Plane-wave PAW DFT in our DFT code, on a free-standing monolayer that repeats only in its plane, with no symmetry and no vibrations. r²SCAN+rVV10 made 72 rough relaxations in a cell of 48 sites at one k-point, from different sites, remade bonds, random moves and net spins, and from the lowest neutral shapes among 120 relaxations in the learned potential PET-MAD and in another. r²SCAN+rVV10 relaxed the lowest few at each charge in the main cell of 108 sites at Γ, and HSE06, which has no dispersion here, relaxed the lowest few of those, and each charge's shape at the next. r²SCAN+rVV10 also tried HSE06's lowest. rev-vdW-DF2 relaxed only r²SCAN+rVV10's lowest, or failing that HSE06's. Each of these three functionals has its own lattice, which is strained and held. Forces were brought under 0.025 eV/Å. The charges from −2 to +2 were tried. The screened hybrid is a single point on HSE06's structure. It is r²SCAN with a share of exact exchange that follows the sheet's calculated screening, from 7% at short range to 100% at long range. Spin–orbit coupling is only in the values that name it, which are single points with any moment along the normal. Each listed charge's lowest state in the main cell was tested by our DFT code's search for lower electronic states. A charged cell is corrected to a lone defect by our own form of the dielectric-slab correction (after Komsa and others, Phys. Rev. X 4, 031044), with r²SCAN+rVV10's static polarisabilities and the far atoms' potentials.", "lab_check_and_known_error": "This kind missed its lab check for levels, sites and ionisation energies, and passed it for the type of doping. The levels were measured by tunnelling in Mo and W dichalcogenides on substrates, while these sheets are free, and are themselves uncertain by 0.1 to 0.35 eV. With spin–orbit shifts added, HSE06's one-electron levels missed 21 measured depths by 0.30 eV on average (14% of the gap, against a mark of 10%), mostly by being shallower, and ordered 87% of clearly different pairs rightly. Its charge transition levels missed 12 by 0.29 eV (15%), the screened hybrid's by 0.27 (14%), and both ordered only 55% rightly. HSE06 had the measured type of doping in 24 of 26 cases, and the site, shape or spin in 10 of 14, some of them measured on thicker crystals, and two hosts' ionisation energies missed by 3% on average. Before doubtful measurements were set aside those were 25 of 29, 10 of 15 and, for three hosts, 6%. No formation energy was checked against a measurement. In r²SCAN+rVV10, and mostly in Mo and W dichalcogenides, a cell about twice as large moved formation energies and levels by 0.02 eV on average (under 1% of the mean energy or gap), though a shallow carrier's can move by 0.2. In that functional VASP repeated 49 formation energies to 0.02 eV on average (0.7% of their mean size), and 99 levels to under 0.01 eV (0.3% of the gap). In 59 cases from across this kind, a search with three times the starts found an HSE06 state that was over 0.1 eV lower (4% of a typical gap) at 10 of 195 charges, by up to 0.85 eV, though at none in a Mo or W dichalcogenide.", "definitions": "A defect counts as named while its guests stay near their sites and no other atom leaves its own by most of a bond. Other defects of the same atoms, such as swaps, weren't searched in full. Charge transition levels are thermodynamic, between the lowest shapes and spins found at each charge, and include the weakly screened energy of charging a sheet in vacuum. Of the band gaps, only the screened hybrid's and G₀W₀'s have that energy too, so a level just beyond another method's edge (a negative depth) can be inside a free sheet's gap. The screened hybrid's depths can be a few tenths of an eV too large, as its gap is mostly wider than G₀W₀'s and lacks spin–orbit coupling. A substrate or a dielectric would narrow the gap, and make donors and acceptors shallower. A carrier spreads over the cell if its mean weight on the outer half of the atoms is over 60% of that on all. A charge that is only such a carrier isn't counted, and a method that doesn't hold a charge has no value for its levels. A defect that is positive at mid-gap acts as a donor, and one that is negative as an acceptor, while a neutral one may still be a deep trap. There two charges are given where a level lies within 0.1 eV, and a neutral defect's spread carrier counts as given up. The screening length is 2π times the in-plane polarisability. One-electron levels are Kohn–Sham eigenvalues above that method's valence band, aligned by the far atoms with no charge correction. They're among the ten bands on either side of the last filled one, less those that spread over the cell. Without spin or spin–orbit coupling each holds two electrons. HSE06's solid reservoirs have r²SCAN+rVV10's cells, which are scaled to its own minimum unless they hold layers, chains or molecules. In a limit that is rich in one of the host's elements, the monolayer sets the other's, and no further compound is considered. A method in which the monolayer is unstable against its elements has no such limits. Heights count from the bent sheet, and nearest atoms are in Å from the defect's middle, with z along the normal. Moments are Hirshfeld's. A small v is a vacancy.", "notes": ["At the charge +2, r²SCAN+rVV10 didn't hold a further hole at the defect.", "At the charge +1, r²SCAN+rVV10 didn't hold a further hole at the defect.", "In HSE06 the level to the charge -2 lies well inside the conduction band, and isn't listed."], "host_values": {"lattice_constants_Å": {"HSE06": [3.096], "r²SCAN+rVV10": [3.107], "rev-vdW-DF2": [3.11]}, "bonds_in_HSE06_Å": {"W–S": [2.39]}, "band_gap_eV": {"HSE06": 2.55, "screened hybrid": 3.12, "r²SCAN+rVV10": 2.11, "rev-vdW-DF2": 1.87, "r²SCAN+rVV10 with spin–orbit coupling": 1.76}, "valence_band_from_the_vacuum_eV": {"HSE06": -6.03, "screened hybrid": -6.36, "r²SCAN+rVV10": -5.87, "rev-vdW-DF2": -5.84, "r²SCAN+rVV10 with spin–orbit coupling": -5.65}, "static_screening_length_in_r²SCAN+rVV10_Å": 36.9, "formation_energy_eV_per_formula_unit": {"HSE06": -2.7, "r²SCAN+rVV10": -2.5, "rev-vdW-DF2": -2.45}}, "formation_energy_when_neutral_eV": {"from α-S": {"HSE06": 1.33, "r²SCAN+rVV10": 1.22, "rev-vdW-DF2": 1.2}, "W-rich": {"HSE06": 2.68, "r²SCAN+rVV10": 2.47, "rev-vdW-DF2": 2.43}, "S-rich": {"HSE06": 1.33, "r²SCAN+rVV10": 1.22, "rev-vdW-DF2": 1.2}}, "energy_released_as_the_free_neutral_atom_joins_the_sheet_eV": {"HSE06": 1.5, "r²SCAN+rVV10": 1.85, "rev-vdW-DF2": 1.95}, "charge_with_the_Fermi_level_at_mid_gap": {"HSE06": "0", "screened hybrid": "0", "r²SCAN+rVV10": "0", "rev-vdW-DF2": "0"}, "charges_stable_within_the_gap": {"HSE06": [0], "screened hybrid": [0, -1]}, "charge_transition_levels": [{"transition": "(0/-1)", "from_the_vacuum_eV": {"HSE06": -3.36, "screened hybrid": -3.46, "r²SCAN+rVV10": -3.55, "rev-vdW-DF2": -3.73, "r²SCAN+rVV10 with spin–orbit coupling": -3.58}, "above_the_valence_band_eV": {"HSE06": 2.67, "screened hybrid": 2.9, "r²SCAN+rVV10": 2.32, "rev-vdW-DF2": 2.11, "r²SCAN+rVV10 with spin–orbit coupling": 2.08}, "below_the_conduction_band_eV": {"HSE06": -0.12, "screened hybrid": 0.22, "r²SCAN+rVV10": -0.21, "rev-vdW-DF2": -0.24, "r²SCAN+rVV10 with spin–orbit coupling": -0.32}}], "agreement_of_the_methods": "HSE06, r²SCAN+rVV10 and rev-vdW-DF2 agree on the sign of the formation energy from the elements, and span 0.13 eV, or 10% of the largest. HSE06, screened hybrid, r²SCAN+rVV10 and rev-vdW-DF2 agree on its charge at mid-gap. From the vacuum, the 4 functionals' (0/-1) levels span 0.37 eV, or 15% of HSE06's gap.", "states": [{"charge": 0, "method": "HSE06", "net_spin_μB": 0, "structure": "One S lies 1.89 Å beyond the sheet's outer plane of atoms, in line with a site of S along the normal, with 1 S at 1.94 Å.", "Bader_charges_e": ["S -0.16"], "one_electron_levels_in_the_gap_eV": {"HSE06": [], "r²SCAN+rVV10 with spin–orbit coupling": []}, "nearest_atoms": ["S 0.00 0.00 3.46", "S 0.00 0.00 1.52", "S -1.54 -2.68 1.58", "S -3.09 0.00 1.58", "S -1.55 2.68 1.58", "S 1.55 2.68 1.58", "S 1.55 -2.68 1.58", "S 3.10 0.00 1.58"]}, {"charge": -1, "method": "HSE06", "net_spin_μB": 1, "structure": "One S lies 2.02 Å beyond the sheet's outer plane of atoms, in line with a site of S along the normal, with 1 S at 1.98 Å.", "largest_moments_μB": ["S 0.12", "S 0.07", "W 0.07", "W 0.07", "W 0.07", "S 0.06"], "Bader_charges_e": ["S -0.33"], "one_electron_levels_in_the_gap_eV": {"HSE06": ["2.01: up, filled, 56% on S, 44% on W", "0.14 (×2): down, filled, 56% on W, 44% on S", "2.40: down, empty, 55% on S, 45% on W"], "r²SCAN+rVV10 with spin–orbit coupling": ["1.56: filled"]}, "charge_correction_eV": 0.92, "nearest_atoms": ["S 0.00 0.00 3.60", "S 0.00 0.00 1.62", "S -3.08 0.00 1.58", "S -1.54 -2.68 1.58", "S -1.54 2.67 1.58", "S 1.55 2.67 1.58", "S 1.55 -2.68 1.58", "S 3.09 0.00 1.58"]}], "run_times": ["r²SCAN+rVV10 single point in our DFT code (48 atoms): 15 s on 4 vCPUs (AMD EPYC).", "r²SCAN+rVV10 rough relaxations of the search, up to eight in turn, in our DFT code, 13 runs (49 atoms): 61 to 2,368 s each on 4 vCPUs (AMD EPYC, Intel Xeon).", "relaxations with a learned potential, and not DFT (49 atoms): 4 s on one shared H100.", "relaxations with the learned potential PET-MAD, and not DFT (49 atoms): 99 s on 16 vCPUs (AMD EPYC).", "r²SCAN+rVV10 single point in our DFT code, 5 runs (108 to 109 atoms): 30 to 170 s each on 16 vCPUs (AMD EPYC, Intel Xeon).", "r²SCAN+rVV10 relaxation in our DFT code, 7 runs (109 atoms): 43 to 225 s each on 16 vCPUs (AMD EPYC, Intel Xeon).", "HSE06 single point in our DFT code (108 atoms): 9 s on one H200.", "HSE06 relaxation in our DFT code, 2 runs (109 atoms): 116 to 384 s each on 16 vCPUs (Intel Xeon).", "HSE06 relaxation in our DFT code, 3 runs (109 atoms): 13 to 16 s each on one H100.", "HSE06 search for a lower electronic state in our DFT code, 3 runs (109 atoms): 34 to 40 s each on one H100.", "r²SCAN+rVV10 search for a lower electronic state in our DFT code, 3 runs (109 atoms): 275 to 651 s each on 16 vCPUs (Intel Xeon).", "screened hybrid single point in our DFT code (108 atoms): 482 s on 16 vCPUs (AMD EPYC).", "screened hybrid single point with a search for a lower electronic state in our DFT code, 3 runs (109 atoms): 34 to 75 s each on one H100.", "rev-vdW-DF2 single point in our DFT code (108 atoms): 51 s on 16 vCPUs (AMD EPYC 9755).", "rev-vdW-DF2 relaxation with a search for a lower electronic state in our DFT code, 3 runs (109 atoms): 94 to 189 s each on 16 vCPUs (Intel Xeon).", "r²SCAN+rVV10 spin–orbit single point in our DFT code (108 atoms): 10 s on one H100.", "r²SCAN+rVV10 spin–orbit single point with a search for a lower electronic state in our DFT code, 3 runs (109 atoms): 15 to 30 s each on one H100."]}